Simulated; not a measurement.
{"formula": "Sr3RhSn2", "space_group": "Pnma", "property": "Mössbauer parameters", "of": {"nucleus": "119Sn"}, "method": {"name": "r²SCAN", "program": "dft", "known_error": "In our tests its isomer shifts missed 27 measured ones by 0.12 mm/s on average, and its splittings were typically a quarter off, and too large for tin(II)."}, "notes": ["The parameters are for atoms at rest. Velocities are for the γ ray of 23.87 keV. The splitting has the sign of eQVzz, for the excited level's tabulated quadrupole moment Q of −132 mb (Stone, IAEA, INDC(NDS)-0833, 2021). A site's number counts its element's sites in the structure's order.", "The isomer shift is against CaSnO₃ or SnO₂, from the density at the nucleus by a straight line that is fitted to the measured shifts of 27 sites. How well it ranks similar crystals hasn't been tested.", "Spin–orbit coupling is left out, which can move the gradients at and beside Sn. In our tests it moved some heavy elements' by next to nothing, and Bi's in Bi₂Se₃ by over half."], "values": {"sites": {"Sn1": {"isomer_shift_mm_per_s": 1.99, "quadrupole_splitting_mm_per_s": -0.46, "Vzz_1e21_V_per_m2": 5.51, "asymmetry": 0.2, "Vzz_axis": "at 48° to its shortest bond (to Rh)"}, "Sn2": {"isomer_shift_mm_per_s": 1.93, "quadrupole_splitting_mm_per_s": -1.18, "Vzz_1e21_V_per_m2": 13.0, "asymmetry": 0.75, "Vzz_axis": "at 85° to its shortest bond (to Rh)"}}, "mean_isomer_shift_mm_per_s": 1.96}, "structure": {"cell": {"a": 12.893, "b": 4.752, "c": 12.89}, "sites": [["Sr", "4c", 0.0664, 0.25, 0.1176], ["Sr", "4c", 0.2082, 0.25, 0.7983], ["Sr", "4c", 0.3924, 0.25, 0.0532], ["Rh", "4c", 0.1176, 0.25, 0.3584], ["Sn", "4c", 0.285, 0.25, 0.4855], ["Sn", "4c", 0.4612, 0.25, 0.8041]], "relaxed_in": "r²SCAN", "starting_structure": "a calculated one from the Alexandria database"}, "ground_state": {"method": "r²SCAN", "program": "dft", "energy_above_hull_meV_per_atom": 83, "magnetic_order": "none"}, "notes_on_the_results": {"notes": ["By Löwdin's projections, Sn1's valence shell holds 1.38 s and 3.15 p electrons, of which the p orbital along the axis of Vzz holds 1.01 electrons, and the two across it 1.07 each on average; Sn2's valence shell holds 1.33 s and 3.05 p electrons, of which the p orbital along the axis of Vzz holds 0.97 electrons, and the two across it 1.04 each on average. These counts move charge from anions to cations, so they compare only between sites with like neighbours, and to about 0.03 electron. In our tests an imbalance of under 0.2 electron followed the gradient poorly. In a few test crystals an s electron was worth about +3.6 mm/s of shift, and a p electron −0.4."]}, "run_times": {"this_property": ["r²SCAN single point with electric field gradients, 2 runs (24 atoms): 27 s (108 k-points) and 80 s (264 k-points) on 16 vCPUs (Intel Xeon).", "r²SCAN single point (24 atoms, 108 k-points): 61 s on 16 vCPUs (Intel Xeon).", "Together these used 45 vCPU-minutes."]}}